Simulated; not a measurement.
{"formula": "HgZnTe2", "space_group": "P-4m2", "property": "large polarons", "method": {"name": "r²SCAN+rVV10, by Fröhlich's model and Feynman's solution of it, from the band masses, the Born charges and the vibrations at Γ, with the response to a field in r²SCAN", "program": "dft", "known_error": "In our tests on six simple semiconductors and halides, the electrons' coupling lay within 20% of the value that follows from measurements in five (listed by Devreese, arXiv:cond-mat/0004497) and was half of it in CuCl (whose measured phonon we took from memory), and holes, edges of d or f bands and compounds of Pb, Bi or Po weren't tested."}, "notes": ["Spin–orbit coupling is left out. Where an edge is made of the levels of Hg or Te, other than s levels, it can change that carrier's mass severalfold, and the other values change with the mass.", "Masses are in electron masses, at the polar phonons' energy from each band edge, and α is the Fröhlich coupling. The model leaves out short-range forces, which can trap a carrier whatever its α.", "The remaining notes are on the crystal's structure and ground state.", "The ground state's two gaps alone don't show whether spin–orbit coupling has inverted the bands.", "Without spin–orbit coupling, a narrow gap in r²SCAN+rVV10 of a compound of Sb, Te, Hg or Tl can be too wide as well as too narrow.", "With spin–orbit coupling a gap in r²SCAN+rVV10 is usually too narrow, unless the bands are inverted, so it needn't be nearer the real one than the gap without."], "caution": "Some of these results are doubtful; see the notes after them.", "structure": {"cell": {"a": 4.439, "c": 6.341}, "sites": [["Hg", "1a", 0, 0, 0], ["Zn", "1c", 0.5, 0.5, 0.5], ["Te", "2g", 0, 0.5, 0.2717]], "relaxed_in": "r²SCAN+rVV10", "starting_structure": "a calculated one from the Materials Project"}, "values": {"electron_frohlich_coupling": null, "electron_polaron_binding_meV": null, "electron_polaron_mass_m_e": null, "hole_frohlich_coupling": null, "hole_polaron_binding_meV": null, "hole_polaron_mass_m_e": null, "mean_longitudinal_polar_phonon_meV": null}, "ground_state": {"method": "r²SCAN+rVV10", "program": "dft", "energy_above_hull_meV_per_atom": 11, "magnetic_order": "none"}, "notes_on_the_results": {"notes": ["A polar vibration is so soft that the coupling depends on small errors in the forces. The lowest polar one lies at 28 cm⁻¹, and its kinetic energy is 39% Te, 37% Hg and 24% Zn. Adding (2.5 meV)² to the square of each vibration's energy changes the coupling by more than our limit of 8%.", "ε∞ is 10.44 and ε₀ is 16.2, and 1/ε∞ − 1/ε₀, as a mean over directions, is 0.0339. The longitudinal polar modes that screen most lie between 4 and 23 meV. One mean stands for them only roughly. Of all this, only ε∞ counts as a value.", "Electrons, at Γ: the conductivity mass is 0.047, and α uses ⟨√m⟩² = 0.047. Summed over the polar modes, α is 0.25, and with a mean phonon of 13 meV the length √(ħ/2mω) is 78.6 Å. The polaron is bound by 3.3 meV, and its mass is 0.049. None of these numbers for the electrons counts as a value, since they rest on that soft vibration.", "Holes, at Γ: the conductivity mass is 0.36, and α uses ⟨√m⟩² = 0.30, over 2 bands. Summed over the polar modes, α is 0.64, and with a mean phonon of 13 meV the length √(ħ/2mω) is 31.3 Å. The polaron is bound by 8.4 meV, and its mass is 0.40. With the band's anisotropy, the coupling is taken to add to the polaron's mass as α = 0.72 would in a round band. By direction and band, the masses run from about 0.040 to 1.7 or more, so one mass stands for them only roughly. None of these numbers for the holes counts as a value, since they rest on that soft vibration.", "With so narrow a calculated gap, ε∞ and a light band's mass can be far off, and the polarons' values with them.", "The remaining notes are on the crystal's structure and ground state.", "Another structure of this formula, one built by analogy in space group I-42d, lies 8 meV per atom below the crystal."]}, "run_times": {"this_property": ["r²SCAN+rVV10 finite-difference Γ-point phonons with their ground state (4 atoms, 294 k-points): 22 s on 16 vCPUs (AMD EPYC).", "r²SCAN DFPT permittivity and Born charges with their ground state (4 atoms, 294 k-points, further k-points of its own for the field's response): 58 s on 4 vCPUs (AMD EPYC).", "r²SCAN+rVV10 single point with band energies (4 atoms, 245 k-points, bands at 49 k-points): 11 s on 4 vCPUs (AMD EPYC).", "Together these used 10 vCPU-minutes."]}}